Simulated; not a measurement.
{"subject": "a clean grain boundary", "material": "TiO2 (rutile)", "boundary": "Σ13 (320)[001] symmetric tilt boundary", "method": "Plane-wave PAW DFT in our DFT code, at 0 K, without vibrations or spin–orbit coupling. The cell is a periodic bicrystal of 150 atoms, with two equivalent boundaries about 17 Å apart. r²SCAN relaxed its atoms (to 0.01 eV/Å, from a shaken start in place of the program's test for saddles) and its third vector, with the other two held at r²SCAN's bulk lattice. The boundary's energy is the bicrystal's excess over the perfect crystal, on the same k-points in the plane. The work of separation is the energy to part one boundary into two faces in the same repeat, so it has no plastic work and no larger reconstruction. The faces are as the cut leaves them, and may keep part of the boundary. They may also be rough, or rebuild within that repeat as they relax. r²SCAN relaxed the faces on a coarser mesh, and their energy is on the bicrystal's. The values in HSE06 and PBEsol are single points on r²SCAN's structures, scaled evenly to each method's own bulk volume. The bicrystal's mesh has 8 k-points (6 in HSE06), a Gaussian smearing of 0.01 eV is extrapolated to none, and the smooth cutoff's middle is 540 eV in r²SCAN, 510 eV in HSE06 and 510 eV in PBEsol. The search for lower electronic states was on for these energies.", "search": "Potentials only proposed the structures. 4,283 trials, many with annealing, varied the grains' slide and the boundary's number of atoms, in one coincidence cell alone, at the crystal's own composition. Most ran on the learned potential NEP89, and the learned potential PET-MAD ranked the best. The first two searches, which were independent, did not end on the same energy. r²SCAN relaxed 5 candidates, and this is the lowest that ended soundly, or the simplest within 0.003 J/m² plus 0.7% of it. The cut is the weakest that the potential found in 559 trials, in the boundary's own repeat and a larger one. It tried flat and wavy cuts, and others from annealing which side each atom goes to, on a fitted count of broken bonds.", "lab_check": "Too few measurements could be compared to pass or fail our energies of oxides' boundaries. The mean error of r²SCAN was 0.83 J/m² for 2 loosely measured polycrystals, MgO and Al₂O₃ (45% of their size). Two or three ordered boundaries stood for each.", "our_tests": "These are of samples from all our crystals. Of 62 boundaries searched again, about three times as long and from other seeds, 4 fell by 3 to 5% in energy and no other by over 1%. In 30, grains 1.7 times as thick changed the energy by 1.3% on average (at most 6.5%), and the excess volume by 0.03 Å (10% of its mean). Relaxing 13 again, with no symmetry and the program's own tolerances and test for saddles, left 12 within 0.5%, while one grain of the other transformed. On six, VASP's r²SCAN was within 3% of our DFT code's in the work of separation, and in the energy within 4%, or 0.003 J/m² for a twin of 0.02.", "doubts": ["Its work of separation is an upper bound, as a larger repeat or a further search may find a weaker cut.", "Some of these results are doubtful; see the notes after them."], "geometry": {"relation": "The upper grain is the lower one turned by 180° about the boundary's normal.", "disorientation_deg": 22.6, "lower_grain's_directions": {"x": "[001]", "y": "[2-30]"}, "r²SCAN_lattice_constants_A": [4.596, 4.596, 2.953], "in_series": ["symmetric tilt about [001], at 67.4° (the tilt angle, which is 0° on (100))", "twins by 180° about the boundary's normal"]}, "boundary_energy_J_m2": {"r²SCAN": 1.063, "HSE06": 0.996, "PBEsol": 0.974}, "work_of_separation_J_m2": {"r²SCAN": 0.51, "HSE06": 0.29, "PBEsol": 0.4}, "agreement": "The methods agree on the sign of the boundary's energy, and span 8% of r²SCAN's value. The methods agree on the sign of the work of separation, and span 43% of r²SCAN's value.", "r²SCAN_plain_faces": {"about": "r²SCAN relaxed the perfect crystal's slab, 14 Å thick or more and in its smallest repeat, at the flat cut on this plane that the potential found weakest. Where the grains' planes differ, it's the mean of their two slabs. Those faces may be polar, and then lie far above the reconstructed ones that a real crystal would have. The work to those faces is the work of that cleaving less the boundary's energy.", "work_of_cleaving_the_perfect_crystal_J_m2": 2.56, "work_of_separation_to_those_faces_J_m2": 1.5}, "r²SCAN_form": {"about": "A bond joins unlike atoms within 2.48 Å, so any between like atoms go uncounted. An atom is disturbed if its nearest shells, of twelve or more atoms, lie, as a root mean square, over a tenth of the shortest bond from their places in either grain. A hole's radius is the distance from its middle to the nearest nucleus. Counts are for one boundary.", "excess_volume_A3_per_A2": 0.73, "repeat_in_coincidence_cells": 1, "repeat's_area_A2": 48.9, "the_boundary's_plane_is": "no mirror or glide plane", "disturbed_atoms_per_nm2": 47.0, "net_bonds_missing_per_nm2": 6.1, "bonds_cut_in_separation_per_nm2": 14.3, "shortest_distances_A": {"bicrystal": {"O–O": 2.43, "O–Ti": 1.74, "Ti–Ti": 2.95}, "bulk": {"O–O": 2.54, "O–Ti": 1.95, "Ti–Ti": 2.95}}, "roomiest_hole's_radius_A": {"bicrystal": 2.35, "bulk": 1.82}}, "r²SCAN_sites": {"about": "The 12 most disturbed of the boundary's unlike sites, and then the bulk's.", "columns": ["element", "height_over_the_boundary_A", "in_each_repeat", "bonds", "shortest_bond_A", "mean_bond_A", "voronoi_volume_A3", "bader_charge_e"], "rows": [["O", -0.95, 1, 2, 1.82, 1.82, 16.0, -1.06], ["O", 1.8, 1, 2, 1.82, 1.82, 16.0, -1.03], ["O", 0.4, 1, 2, 1.76, 1.82, 14.0, -1.04], ["O", 0.37, 1, 4, 2.1, 2.1, 11.7, -1.3], ["O", -2.11, 1, 2, 1.85, 1.85, 16.3, -1.12], ["O", -0.78, 1, 3, 1.88, 1.99, 12.8, -1.16], ["Ti", 0.37, 1, 5, 1.84, 1.92, 9.8, 2.33], ["Ti", -1.12, 1, 5, 1.74, 1.93, 9.2, 2.27], ["O", -2.09, 1, 3, 1.85, 1.96, 12.7, -1.16], ["Ti", -2.01, 1, 6, 1.82, 1.97, 7.7, 2.33], ["Ti", 2.83, 1, 6, 1.82, 1.97, 7.7, 2.34], ["O", 1.64, 1, 3, 1.94, 1.98, 13.3, -1.21], ["Ti", "bulk", null, 6, 1.95, 1.96, 7.6, 2.38], ["O", "bulk", null, 3, 1.95, 1.96, 11.8, -1.19]]}, "band_edges_eV": {"about": "The bicrystal's levels are of its sampled k-points alone, which can miss their extremes by tenths of an eV, and a level within about 0.05 eV of an edge can't be told from it. The grains' edges are the perfect crystal's, aligned by the potentials at the atoms in their middles, and where the grains differ, the edge nearer to midgap is taken, and their offset alone narrows the cell's gap. A level beyond its edge, or a gap wider than the crystal's, comes from that sampling or the thin grains, and means only that no level was found in the gap there.", "r²SCAN": {"gap": 1.75, "the_perfect_crystal's_gap": 2.22, "highest_filled_level_over_the_valence_edge": -0.2, "lowest_empty_level_over_the_conduction_edge": -0.23, "upper_grain's_edges_over_the_lower's": -0.43}, "HSE06": {"gap": 2.8, "the_perfect_crystal's_gap": 3.41, "highest_filled_level_over_the_valence_edge": -0.21, "lowest_empty_level_over_the_conduction_edge": -0.35, "upper_grain's_edges_over_the_lower's": -0.48}, "PBEsol": {"gap": 1.44, "the_perfect_crystal's_gap": 1.86, "highest_filled_level_over_the_valence_edge": -0.18, "lowest_empty_level_over_the_conduction_edge": -0.2, "upper_grain's_edges_over_the_lower's": -0.4}}, "r²SCAN_other_forms": [{"repeat_in_coincidence_cells": 1, "boundary_energy_J_m2": 1.158, "excess_volume_A3_per_A2": 0.69}, {"repeat_in_coincidence_cells": 1, "boundary_energy_J_m2": 1.181, "excess_volume_A3_per_A2": 0.67}], "r²SCAN_structure": {"about": "The relaxed bicrystal, in Cartesian Å. One boundary lies at z = 16.66, and the other at about 1.", "cell": [[2.953, 0.0, 0.0], [0.0, 16.572, 0.0], [-0.009, 0.517, 33.322]], "atoms": ["O 0.00 1.72 0.23", "O 1.48 9.63 0.43", "O 1.48 6.39 0.46", "Ti 0.00 16.47 0.46", "O 1.48 16.27 1.61", "O 1.48 13.09 1.78", "Ti 0.00 6.51 1.95", "O 0.00 8.23 2.19", "Ti 1.48 9.69 2.31", "O 0.00 10.81 2.49", "Ti 0.00 12.92 2.84", "O 1.48 5.95 2.92", "O 1.48 2.87 2.94", "O 0.00 14.76 3.39", "Ti 1.48 15.98 3.80", "O 0.00 0.65 3.80", "Ti 0.00 2.65 4.04", "O 1.48 12.49 4.22", "O 1.48 9.21 4.25", "O 0.00 4.51 4.69", "O 0.00 6.99 5.09", "Ti 1.48 5.72 5.10", "O 1.48 2.30 5.46", "Ti 2.93 8.98 5.53", "O 1.48 15.59 5.59", "O 0.00 10.87 5.92", "Ti 1.48 12.17 6.01", "O 0.00 13.38 6.42", "O 1.48 8.66 6.76", "O 1.48 5.38 6.90", "Ti 0.00 15.29 6.96", "O 0.00 0.68 7.20", "Ti 1.48 1.95 7.25", "O 0.00 3.18 7.68", "O 1.48 15.05 8.09", "O 1.48 11.74 8.12", "Ti 0.00 5.05 8.23", "O 0.00 7.04 8.53", "Ti 1.48 8.29 8.75", "O 0.00 9.53 8.97", "Ti 0.00 11.52 9.26", "O 1.48 4.83 9.37", "O 1.48 1.52 9.41", "O 0.00 13.39 9.81", "Ti 1.48 14.62 10.25", "O 0.00 15.89 10.30", "Ti 0.00 1.28 10.54", "O 1.48 11.19 10.60", "O 1.48 7.92 10.73", "O 0.00 3.19 11.07", "Ti 1.48 4.40 11.48", "O 0.00 5.70 11.57", "O 1.48 0.98 11.90", "Ti 0.02 7.60 11.96", "O 1.48 14.27 12.04", "Ti 1.48 10.85 12.40", "O 0.00 9.59 12.40", "O 0.00 12.07 12.81", "O 1.47 7.36 13.24", "O 1.47 4.08 13.27", "Ti 0.00 13.92 13.45", "O 0.00 15.92 13.69", "Ti 1.48 0.59 13.69", "O 0.00 1.82 14.10", "O 1.48 13.70 14.55", "O 1.47 10.62 14.57", "Ti 0.00 3.65 14.65", "O 0.00 5.76 15.00", "Ti 1.47 6.88 15.18", "O 0.00 8.34 15.30", "Ti 0.00 10.07 15.55", "O 1.47 3.48 15.71", "O 1.47 0.30 15.88", "Ti 0.00 16.67 17.03", "O 1.47 10.18 17.04", "O 1.48 6.94 17.07", "O 0.00 14.85 17.26", "O 0.00 12.41 17.68", "Ti 1.47 13.59 17.82", "O 1.47 0.53 18.30", "O 1.48 3.78 18.46", "Ti 0.00 10.35 18.52", "O 0.00 8.56 18.79", "Ti 1.48 7.15 18.82", "O 0.00 6.02 19.24", "Ti 0.00 4.03 19.49", "O 1.48 10.82 19.55", "O 1.47 13.97 19.56", "O 0.00 2.08 20.05", "Ti 1.47 0.87 20.21", "O 0.00 16.15 20.46", "O 1.48 4.31 20.92", "O 1.48 7.66 20.97", "Ti 0.00 14.28 21.01", "O 0.00 12.38 21.30", "Ti 1.48 11.11 21.71", "O 0.00 9.89 21.76", "O 1.47 14.53 22.12", "Ti 0.07 7.86 22.17", "O 1.47 1.23 22.22", "O 0.00 5.94 22.61", "Ti 1.48 4.69 22.68", "O 0.00 3.43 23.09", "Ti 0.00 1.54 23.40", "O 1.46 8.19 23.47", "O 1.47 11.49 23.51", "O 0.00 16.15 23.86", "Ti 1.47 14.95 24.26", "O 0.00 13.68 24.37", "O 1.47 1.75 24.72", "O 1.47 5.08 24.81", "Ti -0.01 11.74 24.88", "O 0.00 9.81 25.18", "Ti 1.47 8.54 25.41", "O 0.00 7.28 25.64", "Ti 0.00 5.35 25.94", "O 1.47 12.01 26.00", "O 1.47 15.33 26.09", "O -0.01 3.40 26.45", "Ti 1.47 2.14 26.56", "O -0.01 0.94 26.95", "O 1.47 5.60 27.30", "O 1.48 8.90 27.35", "Ti 2.94 15.55 27.42", "O 2.94 13.66 27.72", "Ti 1.46 12.40 28.13", "O 2.94 11.15 28.20", "O 1.47 15.86 28.60", "Ti 2.87 9.23 28.65", "O 1.47 2.56 28.70", "O 2.94 7.20 29.06", "Ti 1.47 5.98 29.10", "O 2.94 4.71 29.51", "Ti -0.01 2.81 29.80", "O 1.46 9.43 29.84", "O 1.47 12.78 29.89", "O -0.01 0.94 30.35", "Ti 1.47 16.22 30.61", "O -0.01 15.01 30.77", "O 1.47 3.12 31.26", "O 1.47 6.27 31.26", "Ti 2.94 13.06 31.33", "O 2.94 11.07 31.58", "Ti 1.47 9.94 32.00", "O 2.94 8.53 32.03", "Ti 2.94 6.74 32.30", "O 1.47 13.31 32.35", "O 1.47 16.56 32.52", "Ti 1.47 3.50 32.99", "O -0.01 4.68 33.14"]}, "notes_on_the_results": {"doubts": ["In our r²SCAN runs a stack of (101) twins, which is the α-PbO₂ structure, lies below rutile, so a boundary can gain by growing it.", "The grains are distorted even in their middles (an atom's neighbours lie up to 0.14 Å from their places), so the two boundaries interact. ", "Its other forms may differ from it only in their grains' thickness."]}, "run_times": ["search for the boundary's low forms, on the learned potential NEP89 (in LAMMPS) and the learned potential PET-MAD, 4 runs: 1,599 to 2,082 s each on 16 vCPUs (AMD EPYC, Intel Xeon).", "r²SCAN relaxation of the bulk, in our DFT code (6 atoms): 9 s on 16 vCPUs (AMD EPYC).", "r²SCAN relaxation of one form of the boundary, with single points of it and of the perfect crystal, in our DFT code, 5 runs (144 to 150 atoms): 128 to 301 s each on 16 vCPUs (AMD EPYC, Intel Xeon).", "r²SCAN single points of the bicrystal and the perfect crystal, in our DFT code (150 atoms): 415 s on 16 vCPUs (Intel Xeon).", "search for the weakest cut, on the learned potential PET-MAD, 2 runs (150 to 300 atoms): 350 to 483 s each on 16 vCPUs (AMD EPYC).", "r²SCAN relaxation and single point of the cleaved cell, in our DFT code, 3 runs (66 to 150 atoms): 19 to 43 s each on one H100.", "search for the weakest cut, by annealing on broken bonds and then on the learned potential PET-MAD, 2 runs (150 to 300 atoms): 437 to 942 s each on 16 vCPUs (AMD EPYC).", "HSE06 relaxation of the bulk, in our DFT code (6 atoms): 50 s on 16 vCPUs (AMD EPYC).", "HSE06 single points of the bicrystal and the perfect crystal, in our DFT code (150 atoms): 97 s on one H100.", "HSE06 single point of the cleaved cell, in our DFT code (150 atoms): 84 s on one H100.", "PBEsol relaxation of the bulk, in our DFT code (6 atoms): 7 s on 16 vCPUs (AMD EPYC).", "PBEsol single points of the bicrystal and the perfect crystal, in our DFT code (150 atoms): 15 s on one H100.", "PBEsol single point of the cleaved cell, in our DFT code (150 atoms): 18 s on one H100.", "r²SCAN single points of the bicrystal and the perfect crystal, in our DFT code, 2 runs (144 atoms): 21 to 25 s each on one H100.", "search for the perfect crystal's weakest flat cut, on the learned potential PET-MAD (66 atoms): 247 s on 8 vCPUs (AMD EPYC)."]}